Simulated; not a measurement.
{"formula": "HfP2", "space_group": "Pnma", "property": "Seebeck coefficient against doping and temperature", "of": {"carriers": "electrons"}, "method": {"name": "Boltzmann equation at a constant relaxation time, on r²SCAN's bands with spin–orbit coupling", "program": "The DFT code and BoltzTraP2 26.3.1", "known_error": "In our tests on six undoped semimetals at 300 K, it had the wrong sign in four, and missed the measured coefficients by 9 to 177 μV/K. In later tests with the DFT code on ScAs and WSi₂, whose bands overlap by over 1 eV, it had the right signs, and missed their small coefficients by up to 7 μV/K. Our only test on a doped crystal whose bands overlap by over 0.1 eV in r²SCAN was Cu₃SbSe₄, which is really a semiconductor, and there it missed measured coefficients by up to 340 μV/K. Our checks add no k-points between the lines that a note describes, so a value can occasionally be off by several times what they show, above all where many bands cross near an edge, as in a supercell."}, "notes": ["Each mass is that of one parabolic band with as many electrons and the same conductivity or Seebeck coefficient. Those are of the electrons alone, and count the undoped crystal's own among them.", "The values without an axis are for grains of all orientations side by side.", "While one sign of carrier conducts, the coefficient depends on how the relaxation time changes with energy, and not on its length. The second set of values has scattering in proportion to the density of states, which in doped crystals missed measurements by more, nearly always falling short, and sometimes had the wrong sign. Among undoped semimetals it had the measured sign in CoSi, NbP, NbAs, TaAs and ScAs, but on r²SCAN's bands not in Fe₂VAl.", "Doping only moves the Fermi level in the static crystal's bands, which is crude at 10²¹ per cm³. Phonon drag and polarons are left out, and whether the crystal can be so doped or so heated isn't calculated.", "The remaining notes are on the crystal's structure and ground state.", "A real form can lie above another if it is made at high pressure or temperature. DFT can also misrank two forms, as r²SCAN puts rutile above anatase, and hcp Co above bcc."], "caution": "Some of these results are doubtful; see the notes after them.", "values": {"net_doping_per_cm3": [1e+18, 1e+19, 1e+20, 1e+21], "seebeck_coefficient_microvolt_per_K": {"300 K": [1, 2, 2, -8], "600 K": [-3, -3, -3, -18], "900 K": [-9, -9, -10, -29]}, "seebeck_coefficient_with_scattering_by_density_of_states_microvolt_per_K": {"300 K": [14, 14, 12, 6], "600 K": [13, 13, 13, 7], "900 K": [17, 17, 16, 9]}, "seebeck_coefficient_by_axis_microvolt_per_K": {"a": {"300 K": [-19, -19, -17, -11], "600 K": [-36, -36, -34, -24], "900 K": [-50, -50, -49, -39]}, "b": {"300 K": [29, 29, 31, 1], "600 K": [39, 39, 39, -6], "900 K": [36, 36, 34, -16]}, "c": {"300 K": [-5, -5, -6, -11], "600 K": [-7, -8, -10, -19], "900 K": [-9, -9, -11, -26]}}, "conductivity_over_relaxation_time_1e18_per_ohm_m_s": {"300 K": [86, 86, 85, 88], "600 K": [86, 86, 86, 92], "900 K": [88, 88, 89, 97]}, "conductivity_over_relaxation_time_by_axis_1e18_per_ohm_m_s": {"a": {"300 K": [120, 120, 120, 150], "600 K": [120, 120, 120, 150], "900 K": [110, 110, 120, 150]}, "b": {"300 K": [96, 96, 91, 62], "600 K": [99, 99, 95, 75], "900 K": [110, 110, 100, 91]}, "c": {"300 K": [42, 43, 43, 52], "600 K": [44, 44, 45, 51], "900 K": [46, 46, 47, 52]}}, "undoped_seebeck_coefficient_microvolt_per_K": {"300 K": 1, "600 K": -3, "900 K": -9}, "undoped_seebeck_coefficient_with_scattering_by_density_of_states_microvolt_per_K": {"300 K": 14, "600 K": 13, "900 K": 17}, "undoped_seebeck_coefficient_by_axis_microvolt_per_K": {"a": {"300 K": -19, "600 K": -36, "900 K": -50}, "b": {"300 K": 29, "600 K": 39, "900 K": 36}, "c": {"300 K": -5, "600 K": -7, "900 K": -9}}, "undoped_conductivity_over_relaxation_time_1e18_per_ohm_m_s": {"300 K": 86, "600 K": 86, "900 K": 88}, "undoped_conductivity_over_relaxation_time_by_axis_1e18_per_ohm_m_s": {"a": {"300 K": 120, "600 K": 120, "900 K": 110}, "b": {"300 K": 96, "600 K": 99, "900 K": 110}, "c": {"300 K": 42, "600 K": 44, "900 K": 46}}, "undoped_carriers_of_each_sign_per_cm3": {"300 K": 4.4e+20, "600 K": 4.9e+20, "900 K": 5.7e+20}, "fermi_level_above_the_conduction_band_bottom_eV": {"300 K": [0.22, 0.23, 0.24, 0.36], "600 K": [0.22, 0.22, 0.23, 0.35], "900 K": [0.21, 0.22, 0.23, 0.34]}, "conductivity_mass_in_electron_masses": {"300 K": [0.35, 0.35, 0.37, 0.48], "600 K": [0.38, 0.38, 0.39, 0.48], "900 K": [0.42, 0.42, 0.43, 0.5]}, "seebeck_mass_in_electron_masses": {"300 K": [0.74, 0.74, 0.76, 1.2], "600 K": [0.89, 0.9, 0.92, 1.2], "900 K": [1.0, 1.0, 1.0, 1.2]}, "highest_power_factor_over_relaxation_time_1e10_W_per_m_K2_s": {"300 K": 0.53, "600 K": 3.1, "900 K": 8.4}, "doping_at_that_power_factor_per_cm3": {"300 K": 1e+21, "600 K": 1e+21, "900 K": 1e+21}, "seebeck_coefficient_at_that_power_factor_microvolt_per_K": {"300 K": -8, "600 K": -18, "900 K": -29}, "overlap_of_these_bands_eV": 0.47}, "structure": {"cell": {"a": 6.474, "b": 3.506, "c": 8.672}, "sites": [["Hf", "4c", 0.2207, 0.25, 0.1634], ["P", "4c", 0.0932, 0.25, 0.8558], ["P", "4c", 0.1088, 0.25, 0.4607]], "relaxed_in": "r²SCAN", "starting_structure": "a calculated one from the Materials Project"}, "ground_state": {"method": "r²SCAN", "program": "dft", "energy_above_hull_meV_per_atom": 6, "magnetic_order": "none"}, "notes_on_the_results": {"notes": ["The undoped crystal's own electrons and holes change the coefficient by 10 μV/K or more up to 10²¹ per cm³ at 300 K, up to 10²¹ at 600 K and up to 10²¹ at 900 K, and the second set's often at heavier doping and lower temperature too. Those values, of which some even have their sign reversed, hang on the overlap, and on giving electrons and holes the same relaxation time. r²SCAN can close a real gap. HSE06 gives these bands no gap.", "The bands have an overlap of 0.47 eV, against an overlap of 0.49 eV without spin–orbit coupling. A narrow gap or an overlap can change much with the method, and these results with it.", "Within 0.3 eV of their bottom, the conduction bands have minima at a point near k = (0, 0.2, 0) (2 valleys), at Γ (one valley) and at the zone-boundary point k = (0.5, 0, 0.5) (one valley, shared by 2 bands, 0.28 eV higher). Here k is in the reciprocal axes of the conventional cell. Valleys with a barrier of under 15 meV between them count as one. Where two bands cross, the interpolation can make the crossing look like a valley.", "The sums count the calculated bands' states within 1.2 eV of the band edges, with BoltzTraP2's limit on the Fermi function's argument (fd._FD_XMAX) set to 60. For the second set, our script finds the mean squared velocity at each energy in bins of 0.005 meV, on up to eight randomly shifted k-meshes.", "BoltzTraP2 interpolated the bands from 1,644 k-points that symmetry leaves distinct, and misses further points near the edges by about 2 meV. The crystal's lattice planes lie up to 8.7 Å apart, so each k-point near a band edge was put on a line of 12 across the zone, at right angles to those planes. As a check, the sums were repeated with lines of half as many, and with a Fourier series that is smoother from one line to the next, and on a coarser mesh of the interpolated bands, each time with other random shifts. That changes the given tables of Seebeck coefficients and conductivities by 4% or less, with a coefficient's size taken as at least 86 μV/K and at most 500.", "If the real crystal has a gap, even HSE06 may leave it too narrow or closed, since the structure was relaxed without one, which can move the bonds that set it.", "The undoped values hang on the overlap, and the coefficient above all on the assumption that electrons and holes have the same relaxation time. At 600 and 900 K the two sets disagree even in its sign, so the bands alone don't settle it.", "The highest power factor is sought among the dopings of 10¹⁷ to 10²¹ per cm³ that give the coefficient the carriers' own sign, and leave the Fermi level within 0.5 eV of the overlap. At 300, 600 and 900 K it is still rising at one of those limits. At 300, 600 and 900 K its coefficient is under 100 μV/K in size, so the carriers' own conduction of heat would leave a poor thermoelectric.", "The remaining notes are on the crystal's structure and ground state.", "The crystal lies 6 meV per atom above another structure of this formula, one from Alexandria in space group I4/mcm."]}, "run_times": {"this_property": ["r²SCAN+SOC single point with band energies, 10 runs (12 atoms, 270 k-points): from 32 s (bands at 46 k-points) to 2.6 min (bands at 243 k-points) on 16 vCPUs, summing to 12 min.", "BoltzTraP2, band interpolation and Boltzmann transport, 4 runs (12 atoms, 13 bands): from 35 s to 1.8 min (both of those: 1,644 irreducible k-points) on 4 vCPUs (Intel Xeon), summing to 4.5 min.", "BoltzTraP2, band interpolation and search for valleys (12 atoms, 13 bands, 680 irreducible k-points): 18 s on 4 vCPUs (AMD EPYC).", "Together these used 3.6 vCPU-hours."]}}